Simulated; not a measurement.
{"series": "Crystals in Fd-3m with 2 La and 4 X in the primitive cell: Hall coefficients", "what_changes": "the element X, and at times its site or the structure's type", "about": "These values are gathered from the members' own records, and the series may have further members that aren't given here. A pair of members is compared in the methods that have both. The methods disagree on it if two put it in opposite orders, each by more than any stated margin, and it's otherwise too close to tell if one is within that margin. Signs are counted likewise. A percentage is null where the mean size is within the margin. Agreement between methods doesn't show that they're right.", "quantities": [{"quantity": "the mean weak-field Hall coefficient at 295 K, for equal mean free paths, in 1e-10 m³/C", "methods_and_checks": ["Plane-wave PAW DFT, on perfect crystals at zero pressure, some of which may really be disordered, or stable only at another pressure or temperature. The main method is r²SCAN. Every method takes the main one's 0 K lattice. The transport is semiclassical, and the scattering isn't calculated: all states are assumed to have equal paths. The mean is a third of the Hall tensor's trace, and is negative for electrons. Our Hall coefficients missed their lab check, which was fixed beforehand for equal paths. In 15 nonmagnetic compounds at room temperature, two of them silicides and none an aluminide, the main method's differed from the measured ones by a median 59%, with one sign wrong, and 5 of 14 elements' signs were wrong too. For equal times the compounds' differed by 57%, with no sign wrong. With the phonons' own scattering they differed by 39%, with no sign wrong, in the 14 that gave a value. Most of the measurements are of films or were read off figures, and three doubtful ones were left out. Other studies of three of our worst misses, which we looked for only afterwards, differ from those used by up to tenfold and lie nearer to ours, so these figures may overstate our errors up to twofold."], "members": [{"member": "Al2La (Fd-3m)", "note": "In HSE06 the program warned of a possible lower state, with a gap or unpaired spins, though true metals can get that warning too. None was searched for.", "r²SCAN": 3.92, "PBEsol": 1.88, "LAK": 5.04, "HSE06": 3.89, "r²SCAN with spin–orbit coupling": 3.68}, {"member": "LaNi2 (Fd-3m)", "note": "In HSE06 the program warned of a possible lower state, with a gap or unpaired spins, though true metals can get that warning too. None was searched for.", "r²SCAN": 2.78, "PBEsol": 2.9, "LAK": 2.62, "HSE06": 3.67, "r²SCAN with spin–orbit coupling": 2.8}, {"member": "LaRh2 (Fd-3m)", "note": "In HSE06 the program warned of a possible lower state, with a gap or unpaired spins, though true metals can get that warning too. None was searched for.", "r²SCAN": 2.38, "PBEsol": 2.29, "LAK": 2.54, "HSE06": 2.67, "r²SCAN with spin–orbit coupling": 2.52}, {"member": "LaOs2 (Fd-3m)", "note": "In HSE06 the program warned of a possible lower state, with a gap or unpaired spins, though true metals can get that warning too. None was searched for.", "r²SCAN": 2.48, "PBEsol": 2.6, "LAK": 2.31, "HSE06": 2.19, "r²SCAN with spin–orbit coupling": 1.27}, {"member": "LaIr2 (Fd-3m)", "note": "In HSE06 the program warned of a possible lower state, with a gap or unpaired spins, though true metals can get that warning too. None was searched for. In r²SCAN its bands' parts of the mean Hall coefficient for equal paths nearly cancel, so unequal scattering could change even its sign.", "r²SCAN": -3.09, "PBEsol": -2.82, "LAK": -6.07, "HSE06": -3.79, "r²SCAN with spin–orbit coupling": -3.12}, {"member": "LaPt2 (Fd-3m)", "r²SCAN": 17.4, "PBEsol": 18.7, "LAK": 16.6, "HSE06": 20.6, "r²SCAN with spin–orbit coupling": 16.1}], "agreement": {"margin": 0.05, "all methods": {"on_each_member's_sign": {"agree": 6, "disagree": 0}, "on_each_pair's_order": {"agree": 11, "disagree": 4}}, "PBEsol against r²SCAN": {"on_each_member's_sign": {"agree": 6, "disagree": 0}, "on_each_pair's_order": {"agree": 12, "disagree": 3}, "mean_difference": -0.0533, "mean_absolute_difference_as_percent_of_the_mean_size": 12.3, "mean_absolute_difference_in_changes_between_members_as_percent_of_their_mean_size": 16.6}, "LAK against r²SCAN": {"on_each_member's_sign": {"agree": 6, "disagree": 0}, "on_each_pair's_order": {"agree": 14, "disagree": 1}, "mean_difference": -0.472, "mean_absolute_difference_as_percent_of_the_mean_size": 16.8, "mean_absolute_difference_in_changes_between_members_as_percent_of_their_mean_size": 21.8}, "HSE06 against r²SCAN": {"on_each_member's_sign": {"agree": 6, "disagree": 0}, "on_each_pair's_order": {"agree": 14, "disagree": 1}, "mean_difference": 0.56, "mean_absolute_difference_as_percent_of_the_mean_size": 16.8, "mean_absolute_difference_in_changes_between_members_as_percent_of_their_mean_size": 21.8}, "r²SCAN with spin–orbit coupling against r²SCAN": {"on_each_member's_sign": {"agree": 6, "disagree": 0}, "on_each_pair's_order": {"agree": 14, "disagree": 1}, "mean_difference": -0.437, "mean_absolute_difference_as_percent_of_the_mean_size": 9.2, "mean_absolute_difference_in_changes_between_members_as_percent_of_their_mean_size": 10.3}}}, {"quantity": "the mean weak-field Hall coefficient at 295 K, for equal relaxation times, in 1e-10 m³/C", "methods_and_checks": ["Plane-wave PAW DFT, on perfect crystals at zero pressure, some of which may really be disordered, or stable only at another pressure or temperature. The main method is r²SCAN. Every method takes the main one's 0 K lattice. The transport is semiclassical, and the scattering isn't calculated: all states are assumed to have equal times. The mean is a third of the Hall tensor's trace, and is negative for electrons. Our Hall coefficients missed their lab check, which was fixed beforehand for equal paths. In 15 nonmagnetic compounds at room temperature, two of them silicides and none an aluminide, the main method's differed from the measured ones by a median 59%, with one sign wrong, and 5 of 14 elements' signs were wrong too. For equal times the compounds' differed by 57%, with no sign wrong. With the phonons' own scattering they differed by 39%, with no sign wrong, in the 14 that gave a value. Most of the measurements are of films or were read off figures, and three doubtful ones were left out. Other studies of three of our worst misses, which we looked for only afterwards, differ from those used by up to tenfold and lie nearer to ours, so these figures may overstate our errors up to twofold."], "members": [{"member": "Al2La (Fd-3m)", "note": "In HSE06 the program warned of a possible lower state, with a gap or unpaired spins, though true metals can get that warning too. None was searched for.", "r²SCAN": 3.27, "PBEsol": 2.17, "LAK": 4.0, "HSE06": 3.5, "r²SCAN with spin–orbit coupling": 2.74}, {"member": "LaNi2 (Fd-3m)", "note": "In HSE06 the program warned of a possible lower state, with a gap or unpaired spins, though true metals can get that warning too. None was searched for.", "r²SCAN": 2.77, "PBEsol": 3.03, "LAK": 2.63, "HSE06": 3.75, "r²SCAN with spin–orbit coupling": 2.62}, {"member": "LaRh2 (Fd-3m)", "note": "In HSE06 the program warned of a possible lower state, with a gap or unpaired spins, though true metals can get that warning too. None was searched for.", "r²SCAN": 2.4, "PBEsol": 2.31, "LAK": 2.63, "HSE06": 2.08, "r²SCAN with spin–orbit coupling": 2.92}, {"member": "LaOs2 (Fd-3m)", "note": "In HSE06 the program warned of a possible lower state, with a gap or unpaired spins, though true metals can get that warning too. None was searched for.", "r²SCAN": 1.93, "PBEsol": 2.02, "LAK": 1.38, "HSE06": 1.88, "r²SCAN with spin–orbit coupling": 0.233}, {"member": "LaIr2 (Fd-3m)", "note": "In HSE06 the program warned of a possible lower state, with a gap or unpaired spins, though true metals can get that warning too. None was searched for. In r²SCAN its bands' parts of the mean Hall coefficient for equal paths nearly cancel, so unequal scattering could change even its sign.", "r²SCAN": -6.58, "PBEsol": -6.0, "LAK": -11.2, "HSE06": -8.64, "r²SCAN with spin–orbit coupling": -11.7}, {"member": "LaPt2 (Fd-3m)", "r²SCAN": 14.3, "PBEsol": 14.7, "LAK": 13.9, "HSE06": 17.7, "r²SCAN with spin–orbit coupling": 10.9}], "agreement": {"margin": 0.05, "all methods": {"on_each_member's_sign": {"agree": 6, "disagree": 0}, "on_each_pair's_order": {"agree": 12, "disagree": 3}}, "PBEsol against r²SCAN": {"on_each_member's_sign": {"agree": 6, "disagree": 0}, "on_each_pair's_order": {"agree": 13, "disagree": 2}, "mean_difference": 0.0233, "mean_absolute_difference_as_percent_of_the_mean_size": 8.1, "mean_absolute_difference_in_changes_between_members_as_percent_of_their_mean_size": 9.2}, "LAK against r²SCAN": {"on_each_member's_sign": {"agree": 6, "disagree": 0}, "on_each_pair's_order": {"agree": 14, "disagree": 0, "too_close_to_tell": 1}, "mean_difference": -0.792, "mean_absolute_difference_as_percent_of_the_mean_size": 21.3, "mean_absolute_difference_in_changes_between_members_as_percent_of_their_mean_size": 27.0}, "HSE06 against r²SCAN": {"on_each_member's_sign": {"agree": 6, "disagree": 0}, "on_each_pair's_order": {"agree": 14, "disagree": 1}, "mean_difference": 0.363, "mean_absolute_difference_as_percent_of_the_mean_size": 22.5, "mean_absolute_difference_in_changes_between_members_as_percent_of_their_mean_size": 28.9}, "r²SCAN with spin–orbit coupling against r²SCAN": {"on_each_member's_sign": {"agree": 6, "disagree": 0}, "on_each_pair's_order": {"agree": 13, "disagree": 2}, "mean_difference": -1.73, "mean_absolute_difference_as_percent_of_the_mean_size": 36.5, "mean_absolute_difference_in_changes_between_members_as_percent_of_their_mean_size": 36.0}}}, {"quantity": "the transverse magnetoresistance at 295 K, in 10 T and for a path of 10 nm, in %", "methods_and_checks": ["Plane-wave PAW DFT, on perfect crystals at zero pressure, some of which may really be disordered, or stable only at another pressure or temperature. The main method is r²SCAN. Every method takes the main one's 0 K lattice. The transport is semiclassical, and the scattering isn't calculated: all states are assumed to have equal paths. It's a mean over three axes at right angles, and has no lab check."], "members": [{"member": "Al2La (Fd-3m)", "note": "In HSE06 the program warned of a possible lower state, with a gap or unpaired spins, though true metals can get that warning too. None was searched for.", "r²SCAN": 1.8, "PBEsol": 1.8, "LAK": 1.8, "HSE06": 1.8, "r²SCAN with spin–orbit coupling": 1.7}, {"member": "LaNi2 (Fd-3m)", "note": "In HSE06 the program warned of a possible lower state, with a gap or unpaired spins, though true metals can get that warning too. None was searched for.", "r²SCAN": 0.53, "PBEsol": 0.58, "LAK": 0.55, "HSE06": 0.49, "r²SCAN with spin–orbit coupling": 0.53}, {"member": "LaRh2 (Fd-3m)", "note": "In HSE06 the program warned of a possible lower state, with a gap or unpaired spins, though true metals can get that warning too. None was searched for.", "r²SCAN": 1.8, "PBEsol": 1.9, "LAK": 1.9, "HSE06": 1.9, "r²SCAN with spin–orbit coupling": 1.7}, {"member": "LaOs2 (Fd-3m)", "note": "In HSE06 the program warned of a possible lower state, with a gap or unpaired spins, though true metals can get that warning too. None was searched for.", "r²SCAN": 1.7, "PBEsol": 1.9, "LAK": 1.6, "HSE06": 1.3, "r²SCAN with spin–orbit coupling": 1.2}, {"member": "LaIr2 (Fd-3m)", "note": "In HSE06 the program warned of a possible lower state, with a gap or unpaired spins, though true metals can get that warning too. None was searched for.", "r²SCAN": 2.8, "PBEsol": 3.0, "LAK": 2.8, "HSE06": 2.7, "r²SCAN with spin–orbit coupling": 2.2}, {"member": "LaPt2 (Fd-3m)", "r²SCAN": 1.6, "PBEsol": 1.8, "LAK": 1.6, "HSE06": 1.7, "r²SCAN with spin–orbit coupling": 1.4}], "agreement": {"margin": 0.01, "all methods": {"on_each_member's_sign": {"agree": 6, "disagree": 0}, "on_each_pair's_order": {"agree": 10, "disagree": 2, "too_close_to_tell": 3}}, "PBEsol against r²SCAN": {"on_each_member's_sign": {"agree": 6, "disagree": 0}, "on_each_pair's_order": {"agree": 11, "disagree": 1, "too_close_to_tell": 3}, "mean_difference": 0.125, "mean_absolute_difference_as_percent_of_the_mean_size": 7.3, "mean_absolute_difference_in_changes_between_members_as_percent_of_their_mean_size": 12.9}, "LAK against r²SCAN": {"on_each_member's_sign": {"agree": 6, "disagree": 0}, "on_each_pair's_order": {"agree": 13, "disagree": 0, "too_close_to_tell": 2}, "mean_difference": 0.00333, "mean_absolute_difference_as_percent_of_the_mean_size": 2.2, "mean_absolute_difference_in_changes_between_members_as_percent_of_their_mean_size": 8.8}, "HSE06 against r²SCAN": {"on_each_member's_sign": {"agree": 6, "disagree": 0}, "on_each_pair's_order": {"agree": 13, "disagree": 1, "too_close_to_tell": 1}, "mean_difference": -0.0567, "mean_absolute_difference_as_percent_of_the_mean_size": 7.2, "mean_absolute_difference_in_changes_between_members_as_percent_of_their_mean_size": 26.1}, "r²SCAN with spin–orbit coupling against r²SCAN": {"on_each_member's_sign": {"agree": 6, "disagree": 0}, "on_each_pair's_order": {"agree": 13, "disagree": 1, "too_close_to_tell": 1}, "mean_difference": -0.25, "mean_absolute_difference_as_percent_of_the_mean_size": 14.7, "mean_absolute_difference_in_changes_between_members_as_percent_of_their_mean_size": 35.7}}}]}